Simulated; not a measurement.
{"formula": "ScNbRuRh", "space_group": "F-43m", "property": "plasma frequency and Fermi velocity", "method": {"name": "r²SCAN", "program": "The DFT code and BoltzTraP2 26.3.1", "known_error": "In our tests on 28 metals, its plasma frequencies missed the measured ones by 13% in the median and were mostly too high, most of all in the magnets Fe and FeSn, at 1.7 and 2.6 times the measured."}, "notes": ["BoltzTraP2 interpolated the bands from 120 irreducible k-points. The sums over the Fermi surface are at 300 K, without spin–orbit coupling. The plasma frequency is Drude's, unscreened. All electrons are taken to have one mean free path λ, which isn't calculated. Correlations that make electrons heavier are left out."], "structure": {"cell": {"a": 6.358}, "sites": [["Sc", "4a", 0, 0, 0], ["Nb", "4b", 0.5, 0.5, 0.5], ["Ru", "4c", 0.25, 0.25, 0.25], ["Rh", "4d", 0.75, 0.75, 0.75]], "relaxed_in": "r²SCAN", "starting_structure": "a calculated one from the Alexandria database"}, "values": {"plasma_frequency_eV": 4.03, "rms_fermi_velocity_1e5_m_per_s": 3.62, "resistivity_times_mean_free_path_1e-16_ohm_m2": 11.6}, "ground_state": {"method": "r²SCAN", "program": "dft", "energy_above_hull_meV_per_atom": 104, "magnetic_order": "none"}, "notes_on_the_results": {"notes": ["On their own k-mesh, these sums have 0.76 states per eV and atom at the Fermi level."]}, "run_times": {"this_property": ["r²SCAN single point with band energies, 3 runs (4 atoms, 9×9×9 k-mesh): from 10 s (bands at 56 k-points) to 21 s (bands at 320 k-points) on 4 vCPUs (Intel Xeon), summing to 41 s.", "BoltzTraP2, band interpolation and Boltzmann transport, 2 runs (4 atoms, 4 bands): 7 s (56 irreducible k-points) and 7 s (120 irreducible k-points) on 4 vCPUs (AMD EPYC).", "Together these used 3.7 vCPU-minutes."]}}